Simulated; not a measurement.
{"formula": "Sc12CuIn3", "space_group": "P4/mmm", "property": "magnetic ground state among collinear orders", "method": {"name": "r²SCAN", "program": "dft", "known_error": "On metals with no moment on V to Ni or in an f shell in our tests, it told rightly whether a magnet has a net moment or is an antiferromagnet in 4 of 7, gave moments to 7 of 18 that have no magnetic order, and made weak magnets' moments several times too large. Its competing phases and elements may have used any of our builds. Put on one zero, their energies agreed within 0.13 meV per atom in nine of ten, but about one magnetic run in fifty ended in another state."}, "notes": ["The moments are spins alone, and a site's is that within a sphere whose radius is about 0.4 of its atom's shortest bond.", "A label such as Sc1 counts that element's sites, in the structure's order.", "The polarisation is averaged over about 0.1 eV.", "r²SCAN can give a metal moments that are too large, or that the real one lacks, and can choose the wrong order."], "caution": "Some of these results are doubtful; see the notes after them.", "structure": {"cell": {"a": 4.506, "c": 17.692}, "sites": [["Sc", "1a", 0, 0, 0], ["Sc", "1b", 0, 0, 0.5], ["Sc", "2g", 0, 0, 0.2427], ["Sc", "4i", 0, 0.5, 0.1143], ["Sc", "4i", 0, 0.5, 0.3718], ["Cu", "1c", 0.5, 0.5, 0], ["In", "1d", 0.5, 0.5, 0.5], ["In", "2h", 0.5, 0.5, 0.2431]], "relaxed_in": "r²SCAN", "starting_structure": "a calculated one from the Alexandria database"}, "values": {"magnetic_order": "ferromagnetic", "kind_of_order_is_decided_in_this_method": false, "net_moment_μB_per_formula_unit": 5.88, "magnetisation_T": 0.19, "site_moments_μB": {"Sc1": 0.13, "Sc2": 0.48, "Sc3": 0.45, "Sc4": 0.26, "Sc5": 0.47, "In1": -0.07, "In2": -0.06}, "spin_polarisation_at_fermi_level_percent": 69, "list_of_orders": [{"order": "parallel spins", "energy_meV_per_magnetic_atom": 0}, {"order": "spins opposed in half of the Sc1–Sc4 pairs at 3.03 Å, none of the Sc3–Sc5 pairs at 3.21 Å, all of the Sc4–Sc4 pairs at 4.05 Å and half of the Sc1–Sc3 pairs at 4.29 Å", "energy_meV_per_magnetic_atom": 1.6}, {"order": "spins opposed in none of the Sc3–Sc5 pairs at 3.21 Å and all of the Sc4–Sc4 pairs at 4.05 Å", "energy_meV_per_magnetic_atom": 2.1}, {"order": "spins opposed in all of the Sc1–Sc4 pairs at 3.03 Å, none of the Sc3–Sc5 pairs at 3.21 Å and all of the Sc1–Sc3 pairs at 4.29 Å (0.2 to 0.5 μB on only 5/6 of the Sc)", "energy_meV_per_magnetic_atom": 2.5}]}, "ground_state": {"method": "r²SCAN", "program": "dft", "energy_above_hull_meV_per_atom": 71}, "notes_on_the_results": {"notes": ["By their coarse meshes of k-points, the list's energies can be several meV off.", "The magnetic order is undecided, since the lowest states are too close to rank with confidence. One of them has a net moment of 0.5 μB per formula unit, and the values are for another.", "This is the lowest state found from 80 collinear starts. The list's distances and energies, per magnetic atom, are from rougher runs with fewer k-points, on the structure relaxed from parallel spins. With the two compared states relaxed and with the full k-points, the best other state lies 1.3 meV per magnetic atom higher. The list leaves out further states, from +2.8 up. The atoms that count as magnetic here are 11/12 of the Sc."]}}